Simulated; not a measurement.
{"property": "core-level binding energies and their shifts (XPS)", "surface": "bare α-Al₂O₃(0001)", "species": "TaF5 (tantalum pentafluoride), adsorbed whole. Its Ta is bonded to 3 O of the surface; 3 of its F are each bonded to 1 Al of the surface.", "structure_from": "r²SCAN+rVV10 in our DFT code relaxed it, after a search with a learned potential. It's the lowest structure found in which the adsorbate stays whole, and its reactions, which may lead lower, weren't searched for. In that functional it lies at -4.62 eV from the clean slab and the free adsorbate.", "series": ["Core levels after adsorption of compounds of Ta on bare α-Al₂O₃(0001), changing the ligands", "Core levels after adsorption of TaF5 on bare oxides, changing the oxide", "Core levels after adsorption of TaF5 on α-Al₂O₃(0001), changing how the surface is ended"], "slab": "The slab was cut from the bulk crystal, with 4 Al–O₃–Al layers, of which the lowest is held. Its back is bare and relaxed. Here its cell has 56 Al, 84 O, Ta and 5 F in all, on 1.37 nm², which makes 0.73 of the added species per nm².", "definition": "A binding energy is the energy that takes one electron out of that atom's core shell, with the other electrons relaxed and the nuclei held, as in the main line of an X-ray photoelectron spectrum (XPS). It counts from the clean face's vacuum level, with the substrate's own lines held where they are on the clean face, as spectra are aligned in practice. A measured spectrum counts from the sample's Fermi level, and so lies several eV lower, so it's the distances between the lines here, the substrate's included, that compare with one. A shift is this line less the other, so that a positive one is a higher binding energy. Its initial-state part is the change in the depth of the shell's Kohn–Sham level without a hole, and its final-state part is the rest, which is negative where the hole is better screened. Satellites, multiplets and vibrations are left out.", "method": "Plane-wave PAW DFT in VASP 6.6.1, in r²SCAN, HSE06 and PBEsol, all on that one structure, with a cutoff of 450 eV, real-space projectors, Gaussian smearing of 0.05 eV, the Γ point, and the Coulomb kernel cut off across the vacuum. The PAW files are Al_GW, O, Ta_pv and F. Each energy is the difference of two self-consistent total energies, with and without the hole (ΔSCF). The hole is spherical and has no spin, and the rest of the core is frozen. The runs have no spin. The electron leaves the slab. Our own classical correction turns the thin slab, with a hole in every cell, into a thick solid with one hole. It treats the hole as a charge in a layered dielectric (after Komsa and Pasquarello, Phys. Rev. Lett. 110, 095505, 2013), whose permittivity is the slab's own answer to a field in r²SCAN. With a hole the bands' fillings are held, with few or no empty bands, so VASP's warnings of too few bands and of their order are expected. The energy is minimised until a step gains under 3 meV, or for at most 16 steps (twice, if those still gain over 30), in PBEsol from the ground state's orbitals, and then in each other functional from the last one's. That aims at the state which grows out of the ground state, though where the hole pulls an empty level down, electrons can drift into it. Charges are Bader's, from critic2, and count the hole's own. They're only a rough guide to a shift, since a hole makes its atom's basin swell, and the border between two atoms of one element moves easily. So a species' gain of Bader electrons overstates what the hole draws from the slab, most of all where its atom is bonded to the surface. A bond here is a distance within about 0.4 Å of the sum of two covalent radii.", "scale": "The calculation gives only differences, so each functional is made to match one measured line of each element, which no shift depends on: Ta 4f7/2 at 21.6 eV from the Fermi level in tantalum (as given by the X-Ray Data Booklet), with HSE06 made to match r²SCAN on TaCl5 gas instead; F 1s at 694.31 eV in HF gas (as given by Beach, 1985); O 1s at 539.9 eV in H2O gas (as given by Ozaki et al., 2016); Al 2p3/2 at 72.7 eV from the Fermi level in aluminium (as given by Preobrajenski et al., 2021), with HSE06 made to match r²SCAN on AlCl3 gas instead. ", "known_errors": "Our lab check was on OH, water and small molecules on oxides, half of them on TiO₂. r²SCAN missed 14 measured shifts between two lines of one element in one sample by 0.30 eV on average, or 11% of their mean size (HSE06 by 0.31 eV and PBEsol by 0.29 eV), and by 1.1 at most, and had the right sign in 14 of the 14 of 0.2 eV or more. It missed 4 distances between lines of unlike elements by 0.34 eV on average, or 0.16% (HSE06 by 0.26 eV and PBEsol by 0.53 eV), and by 0.5 at most. That met our own marks. It had no case like this one, with such a species on this sort of substrate, so these values' errors may be larger. A transition metal's own line in a compound is less sure: r²SCAN missed 6 measured shifts of Ti, Cr, Fe and Co between gases by 0.45 eV on average, or 18% (HSE06 by 0.30 eV). The scale of Ta and Al is set in a metallic crystal, and carries over to other materials less well. On such scales r²SCAN's binding energies of gases were off from measurements by -0.1 to +0.1 eV for Sn, -1.2 to -0.3 eV for Ti, -1.1 to -0.3 eV for Cr, +0.3 to +0.4 eV for Fe and +0.2 to +0.9 eV for Co (at most 0.3%), and no other element was tested. A distance between such a line and another element's has that error too, and shifts between like compounds should be surer. On the molecules by which we chose the PAW files, r²SCAN's shifts differed on average from those of all-electron PySCF, whose whole core relaxes, by 0.19 eV for Ta (6%; 3 molecules; 0.07 eV in the final-state part alone), 0.03 eV for F (3%; 8 molecules; 0.01 eV in the final-state part alone), 0.03 eV for O (2%; 8 molecules; 0.05 eV in the final-state part alone) and 0.15 eV for Al (6%; 6 molecules; 0.09 eV in the final-state part alone). In tests on a few insulators and semiconductors, a line moved by 0.03 eV on average and 0.16 at most with the holes twice as far apart, at the same coverage (21 holes, in PBEsol); by 0.03 eV on average and 0.10 at most with a thicker slab (9 holes, in PBEsol); by 0.01 eV on average and 0.08 at most with a finer k-mesh (15 holes, in PBEsol); by 0.03 eV on average and 0.13 at most with a cutoff of 600 eV and exact projectors (9 holes, in r²SCAN). Between our thin slabs of one compound, the distance of the substrate's own lines from each other varies by up to about 0.4 eV (0.7 in SrTiO₃). No shift of a surface species from a free molecule was checked against measurements, and such a one also has the error of the face's vacuum level. The lines are for this coverage, and include the field of the species in the other cells. In three PBEsol tests outside metals, a quarter of the coverage moved a line by 0.14 to 0.37 eV, or 14 to 27% of the species' change to the vacuum level. A line also depends on its structure: bonds 0.02 Å shorter moved one molecule's Hf 4f by 0.22 eV.", "substrate": {"about": "Its own lines are of a hole on one atom near the clean slab's middle, which is only 3 Å under its outermost atoms, moved by their initial-state shifts to the mean of that element's atoms there.", "binding_energy_eV": {"Al 2p3/2": {"r²SCAN": 78.69, "HSE06": 78.57, "PBEsol": 78.47}, "O 1s": {"r²SCAN": 535.34, "HSE06": 535.24, "PBEsol": 535.46}}, "electronic_permittivity_in_the_slab's_middle_in_r²SCAN": 3.2, "change_of_the_vacuum_level_from_the_clean_face's_in_r²SCAN_eV": 0.74}, "lines": [{"line": "Ta 4f7/2", "atom": "Ta1", "which_is": "Ta in TaF5, bonded to 5 F, and to 3 O of the surface", "atoms_like_it_with_itself": 1, "bond_lengths_ang": {"F": [1.86, 1.88, 2.08, 2.17, 2.17], "surface O": [2.09, 2.14, 2.22]}, "height_over_the_clean_face's_outermost_heavy_atom_ang": 1.5, "rerun": "So r²SCAN and HSE06 were run again from r²SCAN's own ground state, which stops sooner, with less of that transfer, and those are the values here. Where a transfer is real, the first value may be the better one. PBEsol's correction for the images takes the new dipole too. At first r²SCAN gave 33.16 eV.", "doubt": "Its energy was slow to settle, probably as electrons drifted into a level that the hole pulls down. So every functional's value may include some or all of that transfer, and a measured line may be split, or lie higher. ", "binding_energy_eV": {"r²SCAN": 33.33, "HSE06": 33.48, "PBEsol": 32.66}, "shifts": [{"from": "free TaF5's Ta bonded to 5 F", "eV": {"r²SCAN": -2.65, "HSE06": -2.65, "PBEsol": -2.67}, "initial-state_part_in_r²SCAN_eV": -0.51, "final-state_part_in_r²SCAN_eV": -2.14}], "in_r²SCAN": {"bader_charge_without_and_with_the_hole_e": [3.08, 2.94], "species'_gain_of_bader_electrons_with_the_hole": 0.64, "correction_for_the_hole's_images_already_included_eV": 2.27}}, {"line": "F 1s", "atom": "F2", "which_is": "F in TaF5, bonded to Ta, and to Al of the surface", "atoms_like_it_with_itself": 3, "bond_lengths_ang": {"Ta": [2.17], "surface Al": [1.78]}, "height_over_the_clean_face's_outermost_heavy_atom_ang": 2.0, "binding_energy_eV": {"r²SCAN": 691.38, "HSE06": 691.32, "PBEsol": 691.34}, "shifts": [{"from": "free TaF5's F bonded to Ta (the mean of 5 such atoms, at 693.10 eV in r²SCAN, which lie from 692.56 to 693.46)", "eV": {"r²SCAN": -1.72, "HSE06": -1.8, "PBEsol": -1.74}, "initial-state_part_in_r²SCAN_eV": -0.86, "final-state_part_in_r²SCAN_eV": -0.86}], "in_r²SCAN": {"bader_charge_without_and_with_the_hole_e": [-0.79, -0.02], "species'_gain_of_bader_electrons_with_the_hole": 0.22, "range_of_the_like_atoms'_initial-state_shifts_from_this_one_eV": [-0.05, 0.31], "correction_for_the_hole's_images_already_included_eV": 2.39}}, {"line": "F 1s", "atom": "F3", "which_is": "F in TaF5, bonded to Ta", "atoms_like_it_with_itself": 2, "bond_lengths_ang": {"Ta": [1.88]}, "height_over_the_clean_face's_outermost_heavy_atom_ang": 2.0, "binding_energy_eV": {"r²SCAN": 689.88, "HSE06": 689.82, "PBEsol": 689.88}, "shifts": [{"from": "free TaF5's F bonded to Ta (the mean of 5 such atoms, at 693.10 eV in r²SCAN, which lie from 692.56 to 693.46)", "eV": {"r²SCAN": -3.22, "HSE06": -3.3, "PBEsol": -3.2}, "initial-state_part_in_r²SCAN_eV": -1.76, "final-state_part_in_r²SCAN_eV": -1.46}], "in_r²SCAN": {"bader_charge_without_and_with_the_hole_e": [-0.62, 0.03], "species'_gain_of_bader_electrons_with_the_hole": 0.26, "correction_for_the_hole's_images_already_included_eV": 2.39}}, {"line": "O 1s", "atom": "O4", "which_is": "surface O bonded to 3 Al, and to Ta of the species", "atoms_like_it_with_itself": 3, "bond_lengths_ang": {"Al": [1.81, 1.9, 2.05], "species Ta": [2.22]}, "height_over_the_clean_face's_outermost_heavy_atom_ang": 0.0, "binding_energy_eV": {"r²SCAN": 536.4, "HSE06": 536.38, "PBEsol": 536.5}, "shifts": [{"from": "the substrate's own line", "eV": {"r²SCAN": 1.07, "HSE06": 1.14, "PBEsol": 1.03}, "initial-state_part_in_r²SCAN_eV": 1.08, "final-state_part_in_r²SCAN_eV": -0.01}], "in_r²SCAN": {"bader_charge_without_and_with_the_hole_e": [-1.56, -0.92], "range_of_the_like_atoms'_initial-state_shifts_from_this_one_eV": [-0.03, 0.33], "correction_for_the_hole's_images_already_included_eV": 2.21}}, {"line": "Al 2p3/2", "atom": "Al5", "which_is": "surface Al bonded to 3 O, and to F of the species", "atoms_like_it_with_itself": 3, "bond_lengths_ang": {"O": [1.7, 1.7, 1.8], "species F": [1.79]}, "height_over_the_clean_face's_outermost_heavy_atom_ang": 0.3, "binding_energy_eV": {"r²SCAN": 79.29, "HSE06": 79.25, "PBEsol": 79.14}, "shifts": [{"from": "the substrate's own line", "eV": {"r²SCAN": 0.6, "HSE06": 0.67, "PBEsol": 0.66}, "initial-state_part_in_r²SCAN_eV": 0.11, "final-state_part_in_r²SCAN_eV": 0.49}], "in_r²SCAN": {"bader_charge_without_and_with_the_hole_e": [2.49, 2.98], "range_of_the_like_atoms'_initial-state_shifts_from_this_one_eV": [-0.06, 0.09], "correction_for_the_hole's_images_already_included_eV": 2.2}}], "agreement_of_the_functionals": {"shifts_whose_sign_they_agree_on": 5, "shifts_whose_sign_they_disagree_on": 0, "their_mean_span": "0.08 eV, or 4% of the shifts' mean size"}, "clean_face's_top_atoms'_binding_energies_in_r²SCAN_eV": ["Al bonded to 3 O, 0.0 Å deep: 79.04", "O bonded to 3 Al, 0.1 Å deep: 535.48", "Al bonded to 6 O, 1.0 Å deep: 78.19", "Al bonded to 6 O, 1.3 Å deep: 78.65"], "structure": {"about": "In Å, with z along the outward normal. The atoms with lines are numbered, and the rest of the species and the slab's nearest atoms follow.", "cell_ang": [[12.576, 0.0, 0.0], [-6.288, 10.891, 0.0], [0.0, 0.0, 21.0]], "atoms": ["Ta1 0.00 0.00 0.00", "F2 2.10 -0.12 0.50", "F3 0.60 1.71 0.50", "O4 -1.23 -1.00 -1.54", "Al5 -2.00 1.91 -1.18", "F -1.77 1.02 0.36", "F -0.38 -2.10 0.40", "F -0.19 -0.24 1.84", "O -2.18 3.54 -1.63", "O -3.22 0.88 -1.76", "Al -0.96 -2.75 -1.14", "Al 2.68 0.36 -1.11", "O -0.40 1.27 -1.68", "Al -2.81 -0.65 -2.54", "Al -0.13 -0.13 -3.04", "O 1.20 -0.61 -1.60", "O 0.54 -3.30 -1.73", "O -1.70 0.29 -3.84", "O -2.49 -2.10 -3.75", "O -3.90 -1.76 -1.63", "O 2.32 1.94 -1.68", "O 0.29 -1.72 -3.82", "O -2.25 -3.77 -1.61", "Al -3.70 4.00 -2.51", "O 4.17 -0.23 -1.65", "O -4.83 2.89 -1.65", "O -3.44 2.57 -3.82", "O 0.40 3.93 -1.63", "O -0.60 2.90 -3.77", "Al -4.60 1.41 -2.83", "Al 0.81 2.43 -2.52", "Al -1.01 4.49 -2.77"]}, "run_times": ["the ground state of a slab in VASP, in PBEsol and then r²SCAN and then HSE06, with its answer to a field (146 atoms): 2,294 s on 16 vCPUs (AMD EPYC).", "a core hole of a slab in VASP, in PBEsol and then r²SCAN and then HSE06, 5 runs (146 atoms): 801 to 1,791 s each on 16 vCPUs (AMD EPYC).", "a core hole of a slab in VASP, in r²SCAN and then HSE06 (146 atoms): 1,816 s on 16 vCPUs (AMD EPYC)."]}